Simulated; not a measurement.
{"formula": "NbO(AsO4)", "space_group": "P4/n", "property": "point defect", "of": {"defect": "N on O's site", "site": ["O", "8g", 0.0464, 0.6974, 0.7675]}, "method": {"name": "r²SCAN supercell at one k-point, searched from several starting structures in PBEsol, relaxed in VASP, given its energies by single points in our DFT code, corrected for its size, and set against HSE06's band edges", "program": "VASP 6.6.1 for the supercells' structures, with our DFT code for their energies, our DFT code for the band edges and the permittivity, and pydefect 0.10.1 for the correction", "known_error": "Twenty-four acceptors' levels were 0.26 eV from measured ones on average, and mostly too deep; formation energies were 0.5 eV off for Schottky and Frenkel pairs, nearly all in halides, and a like calculation of neutral oxygen vacancies was 0.8 eV off. All those tests but the oxygen vacancies' had VASP's energies for the supercells, and not our DFT code's. The cells weren't relaxed again in our DFT code, which would usually change the energies only slightly. A capture's relaxation and emission peak are more sensitive to that."}, "notes": ["No charge more positive than +3 was calculated, though it may reach one, so a level may be missing, and the formation energy too high. Only the nearest neighbours are listed, so longer bonds may be left out. In such a compound of Nb, HSE06's gap may be too wide as well as too narrow, and the levels' depths err with it. The edges' error also passes into the formation energies of charged states, and of those with a shallow or localised carrier.", "The remaining notes are on the crystal's structure and ground state.", "In a wide-gap oxide of Ti, V, Nb, Ta, Mo or W, the gap in r²SCAN is typically 0 to 15% below the measured edge of absorption, by our tests."], "caution": "Some of these results are doubtful; see the notes after them.", "values": {"host_band_gap_eV": 4.83, "stable_charges": null, "transition_levels": [{"charges": "+3/0", "above_valence_band_eV": null, "below_conduction_band_eV": null}, {"charges": "0/-1", "above_valence_band_eV": null, "below_conduction_band_eV": null}], "formation_energy_with_fermi_level_at_valence_band_top_eV": {"+3": null, "+2": null, "+1": null, "0": 4.31, "-1": 6.52}, "formation_energy_with_fermi_level_in_mid_gap_eV": 4.1, "growth_for_these_energies": {"favours_the_defect": "most", "chemical_potentials_from_elements_at_0_K_eV": {"N": -1.03, "O": -1.45}, "in_equilibrium_with": ["N₂ gas at 1000 K and 1 bar", "solid Nb₉O₂₁(AsO₄) from the Materials Project", "solid As₂O₃ from the Materials Project"]}, "unpaired_electrons": {"+3": null, "0": 1, "-1": 0}, "capture_of_a_carrier": {"charge_before": 0, "captures": "electron", "zero_phonon_line_eV": 2.62, "relaxation_energy_eV": 1.19, "mean_phonon_energy_meV": 65, "huang_rhys_factor": 18.3, "classical_barrier_to_nonradiative_capture_eV": 0.43, "emission_peak_if_radiative_eV": 1.43, "emission_width_at_300_K_eV": 0.71}}, "structure": {"origin_choice": 2, "cell": {"a": 6.569, "c": 4.083}, "sites": [["Nb", "2c", 0.25, 0.25, 0.2932], ["As", "2a", 0.25, 0.75, 0], ["O", "2c", 0.25, 0.25, 0.7257], ["O", "8g", 0.0464, 0.6974, 0.7675]], "relaxed_in": "r²SCAN", "starting_structure": "a calculated one, made by putting other elements into a structure from the Materials Project or the Crystallography Open Database and relaxing it with the learned potential PET-OMat"}, "ground_state": {"method": "r²SCAN", "program": "our DFT code", "energy_above_hull_meV_per_atom": 0, "magnetic_order": "none"}, "notes_on_the_results": {"notes": ["Charges from +3 to −1 were calculated, in a supercell of 84 atoms whose images lie 10.1 Å apart. There, at one mean-value k-point, away from Γ, VASP relaxed 19 defect structures with PBEsol, and then, with r²SCAN, the best at each charge that the defect held. A relaxation stops, often at its first step in the second functional, once it is predicted to gain under 4 meV more in the first or 8 meV in the second, and that gain is counted. One that runs out of steps may have up to 50 meV left. The size correction (after Kumagai and Oba) uses a static permittivity of 7.8 to 16.2 by axis. Of two sites it is on the one that is lowest at a charge of −1, by 0.73 eV in PBEsol. Its other charges were started only there, and on another site its levels may differ.", "Aligned by the mean electrostatic potential, HSE06's valence-band top lies 0.76 eV below r²SCAN's, and its conduction-band bottom 0.46 eV above r²SCAN's, whose gap is 3.61 eV with the supercell's settings. Unless it is said below, a deep level stays put while those edges move, so its depth changes by that edge's shift.", "The formation energies and levels are from single points in our DFT code with r²SCAN, at the same k-point, on the structures that VASP relaxed: the perfect cell's and the defect's at charges of +3, +2, +1, 0 and −1. The elements' energies are our DFT code's too, as the chemical potentials are. The structures, the spins, the orbitals that decide which states count and the relaxation that follows a capture are VASP's. So are r²SCAN's own gap and band edges above, and the energy by which the perfect crystal traps a carrier, which therefore compares only roughly with the energies here.", "At a charge of −1, it has 1 As at 1.70 Å and 1 Nb at 1.88 Å, where O had 1 As at 1.68 Å and 1 Nb at 1.99 Å. At a charge of 0, with one unpaired electron and 70% of the atoms' spin on one N, it has 1 As at 1.76 Å and 1 Nb at 2.06 Å, where O had 1 As at 1.68 Å and 1 Nb at 1.99 Å. At a charge of +3, it has 1 O at 1.18 Å, where O had 1 As at 1.68 Å and 1 Nb at 1.99 Å (of which 1 Nb is now 2.38 Å away and 1 As is now 2.06 Å away), and lies 0.6 Å off the site, and one As atom has moved 1.5 Å off its site.", "At a charge of 0 the defect can capture an electron from the conduction-band bottom, which frees 2.62 eV. The atoms then move, by 2.1 amu^½ Å in mass-weighted distance, and give 1.19 eV to phonons, so the emission peaks at 1.43 eV. Of that relaxation, 0.33 eV is the correction for the cell's size, mostly for the ions' polarisation beyond it. The motion and its forces are only those within the cell. By the forces that set off that motion, the phonons' mean energy is 65 meV, and so the Huang–Rhys factor is 18. That makes the band 0.66 eV wide at half its height in the cold, and 0.71 eV at 300 K. The two states' parabolas cross 0.43 eV up, which is the classical barrier to capture without light. Any error in HSE06's gap passes into these energies. Stiff modes rule the phonons' mean energy, so the Huang–Rhys factor is a lower bound. The electron is taken from its band's edge, though by this method it first traps itself in this crystal, by 0.21 eV, which would lower the zero-phonon line by as much. In our tests in GaN, this method's emission peaks were 0.15 to 0.9 eV too low.", "N₂ and O₂ are taken as no richer than at 1000 K and 1 bar, and all else is at 0 K. With the Fermi level near enough to the valence-band top its energy may be below zero, and if so it would form until it had pushed the Fermi level back.", "At one or more charges, the potentials at the distant atoms, on which the correction for the supercell's size is aligned, disagree among themselves. So that correction is unusually uncertain there, and the values that it's likeliest to spoil aren't given.", "With two or more holes, this defect may have a lower structure than the search found, since the atoms around it can then bond or move in more ways than were tried. So the values that this is likeliest to change aren't given, and the others are for the structures that were found."]}, "run_times": {"this_property": ["Our DFT code, r²SCAN single point, 7 runs: from 6 s (14 atoms, 48 k-points) to 76 s (84 atoms, 1 k-point, charged cell) on 4 vCPUs, summing to 4.7 min.", "Our DFT code, HSE06 single point with band energies (14 atoms, 45 k-points, bands at 2 k-points): 24 s on 16 vCPUs (Intel Xeon).", "Our DFT code, r²SCAN single point with band energies (14 atoms, 128 k-points, bands at 4 k-points): 11 s on 4 vCPUs (Intel Xeon).", "Our DFT code, r²SCAN DFPT Γ-point phonons, permittivity and Born charges with their ground state (14 atoms, 48 k-points, further k-points of its own for the field's response): 87 s on 4 vCPUs (AMD EPYC).", "pydefect, finite-size charge corrections, 22 runs: 2 to 4 s each on 4 vCPUs, summing to 51 s.", "Its runs, timed or not, include those on the perfect crystal, and any on an element, but not those behind its hull of competing phases."]}}